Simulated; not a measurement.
{"formula": "NaHoCl4", "space_group": "P2/c", "property": "orbital make-up of the electronic states", "method": {"name": "r²SCAN+rVV10, with Löwdin's projections of the states", "program": "our DFT code", "known_error": "In our tests on 61 crystals, our DFT code and VASP agreed within 0.05 eV on a centre and 1 point on a share nine times in ten, but another choice of orbitals often changes a share by 10 to 60% of itself, and typically moves a centre by 0.1 eV, or by 0.3 for an early metal's d and 0.7 for a metal's p."}, "notes": ["Our DFT code projects the states on free atoms' orbitals, made orthogonal by Löwdin's method, and our own script averages over energy, so counts and shares are approximate.", "A shell's centre is the mean energy of the middle 80% of its filled states, over all its element's atoms, and its marks are the means around their 10% and 90% points. Its count includes its share of the bonds, so a formally empty shell has one too.", "Energies are from the valence-band top, and states are counted down to −17 eV. A shell may have gaps between its marks, so its centre is a mean and needn't be a level. Weight in a distant band can pull a mark far out, and the centre too.", "The shares of the highest filled and the lowest empty state are means over any states that are degenerate with them. Those within 0.3 eV can differ, since a flatter band nearby can outweigh that state.", "The rest of the states lies in shells that aren't named, such as most elements' outer s, or in no orbital, as between the atoms. Most metals' empty p shells aren't projected on, so their neighbours' counts and shares take in part of that weight.", "The d shell of Ho is wide enough to take in part of the neighbours' states, so its weight in the filled states can be too high.", "The remaining notes are on the crystal's structure and ground state.", "Ho is calculated as trivalent, with its 4f electrons held in the core, so their moment and levels are left out. Its PAW file is pslibrary's, regenerated with an added f projector that was set by agreement with VASP.", "The gap in r²SCAN+rVV10 is usually too narrow, but the 4f levels that are left out, above all Pr's and Tb's, can really lie inside a wide gap, and make the real one narrower still."], "caution": "The crystal's structure or ground state is in some doubt; see the notes after the results.", "structure": {"cell": {"a": 6.247, "b": 7.566, "c": 6.693, "beta": 91.27}, "sites": [["Na", "2e", 0, 0.1452, 0.25], ["Ho", "2f", 0.5, 0.6583, 0.25], ["Cl", "4g", 0.247, 0.1194, 0.5886], ["Cl", "4g", 0.2687, 0.3961, 0.0706]], "relaxed_in": "r²SCAN+rVV10", "starting_structure": "a guess, made by putting other elements into another crystal's structure, and relaxing or resizing it with learned potentials"}, "values": {"filled_shells": {"Ho 5d": {"electrons_per_atom": 1.6, "centre_eV": null, "lower_mark_eV": null, "upper_mark_eV": -0.9}, "Cl 3p": {"electrons_per_atom": 5.5, "centre_eV": -1.29, "lower_mark_eV": -2.5, "upper_mark_eV": -0.3}}, "shares_within_0.3_eV_of_the_valence_band_top_percent": {"Cl 3p": 98, "Ho 5d": 2, "the rest": 1}, "shares_within_0.3_eV_of_the_conduction_band_bottom_percent": {"Ho 5d": 79, "Cl 3p": 11, "the rest": 10}, "shares_of_the_highest_filled_state_percent": {"Cl 3p": 98, "Ho 5d": 2}, "shares_of_the_lowest_empty_state_percent": {"Ho 5d": 79, "Cl 3p": 9, "the rest": 12}}, "ground_state": {"method": "r²SCAN+rVV10", "program": "our DFT code", "energy_above_hull_meV_per_atom": 9, "magnetic_order_without_4f_moments": "none"}, "notes_on_the_results": {"notes": ["Part of Ho 5d lies far down, among the s bands, which pull its lower mark down to −13.5 eV, and can pull its centre too, which comes out at −3.48 eV, so neither is given as a value.", "The remaining notes are on the crystal's structure and ground state.", "The crystal lies 9 meV per atom above another structure of this formula, one from the Materials Project in space group P-1."]}, "run_times": {"this_property": ["Our DFT code, r²SCAN+rVV10 single point with density of states (12 atoms, 4×4×4 k-mesh, 648-point k-mesh for the density of states): 27 s on 16 vCPUs (Intel Xeon)."]}}